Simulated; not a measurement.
{"formula": "BaTiO3", "space_group": "P4mm", "property": "the gap and the moments in a hybrid functional", "method": {"name": "a hybrid functional, starting from the crystal as relaxed in r²SCAN", "program": "dft", "settings": {"hybrid": "B3LYP"}, "run_in": "B3LYP", "as_run": ["The DFT code calculated the crystal as relaxed in r²SCAN, with no atom moved, in B3LYP, which has 20% exact exchange at every range, with parameters fitted to molecules."], "in_general": "Bands and any moments are made self-consistent in the hybrid from the ground state's magnetic order, with atoms held and without spin–orbit coupling. The less a crystal screens, the more exact exchange it needs. In our tests against 125 nonmagnetic solids' measured gaps, HSE06 was mostly nearer where PBE0 gave under 5 eV, which averaged 0.5 too wide. PBE0 was nearer above. Beyond 6.5 eV both fell short. The DFT code gives the levels and the moments, and our own scripts find the band edges among them."}, "notes": ["The DFT code calculated the crystal as relaxed in r²SCAN, with no atom moved, in B3LYP, which has 20% exact exchange at every range, with parameters fitted to molecules."], "values": {"band_gap_by_B3LYP_in_eV": 3.62}, "structure": {"cell": {"a": 3.972, "c": 4.113}, "sites": [["Ba", "1a", 0, 0, 0], ["Ti", "1b", 0.5, 0.5, 0.4819], ["O", "1b", 0.5, 0.5, 0.0391], ["O", "2c", 0.5, 0, 0.5221]], "relaxed_in": "r²SCAN", "starting_structure": "a measured one from the Crystallography Open Database"}, "notes_on_the_results": {"notes": ["Band gap (B3LYP): 3.62 eV, indirect, from A to Γ. The least direct gap is 4.06 eV, at Γ. r²SCAN's own gap is 2.23 eV, and its least direct gap is 2.70 eV."]}, "run_times": {"this_calculation": ["B3LYP single point (5 atoms, 128 k-points): 8 s on 16 vCPUs (AMD EPYC)."]}}